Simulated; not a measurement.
{"formula": "RbKSnCl4", "space_group": "I4mm", "property": "Mössbauer parameters", "of": {"nucleus": "119Sn"}, "method": {"name": "r²SCAN+rVV10", "program": "dft", "known_error": "In our tests its isomer shifts missed 27 measured ones by 0.12 mm/s on average, and its splittings were typically a quarter off, and too large for tin(II)."}, "notes": ["The parameters are for atoms at rest. Velocities are for the γ ray of 23.87 keV. The splitting has the sign of eQVzz, for the excited level's tabulated quadrupole moment Q of −132 mb (Stone, IAEA, INDC(NDS)-0833, 2021).", "The isomer shift is against CaSnO₃ or SnO₂, from the density at the nucleus by a straight line that is fitted to the measured shifts of 27 sites. How well it ranks similar crystals hasn't been tested.", "Spin–orbit coupling is left out, which can move the gradients at and beside Sn. In our tests it moved some heavy elements' by next to nothing, and Bi's in Bi₂Se₃ by over half.", "The remaining notes are on the crystal's structure and ground state.", "The gap of a halide in r²SCAN+rVV10 is typically 25 to 35% too narrow, by our tests.", "With spin–orbit coupling a gap in r²SCAN+rVV10 is usually too narrow, so it needn't be nearer the real one than the gap without."], "values": {"sites": {"Sn": {"isomer_shift_mm_per_s": 4.23, "quadrupole_splitting_mm_per_s": 0.13, "Vzz_1e21_V_per_m2": -1.51, "asymmetry": 0, "Vzz_axis": "along c (towards a neighbouring Cl)"}}}, "structure": {"cell": {"a": 5.456, "c": 16.166}, "sites": [["Rb", "2a", 0, 0, 0], ["K", "2a", 0, 0, 0.2747], ["Sn", "2a", 0, 0, 0.6386], ["Cl", "2a", 0, 0, 0.4609], ["Cl", "2a", 0, 0, 0.8056], ["Cl", "4b", 0, 0.5, 0.1452]], "relaxed_in": "r²SCAN+rVV10", "starting_structure": "a calculated one from the Alexandria database"}, "ground_state": {"method": "r²SCAN+rVV10", "program": "dft", "energy_above_hull_meV_per_atom": 93, "magnetic_order": "none"}, "notes_on_the_results": {"notes": ["By Löwdin's projections, Sn's valence shell holds 1.90 s and 1.45 p electrons, of which the p orbital along the axis of Vzz holds 0.49 electrons, and the two across it 0.48 each on average. These counts move charge from anions to cations, so they compare only between sites with like neighbours, and to about 0.03 electron. In our tests an imbalance of under 0.2 electron followed the gradient poorly. In a few test crystals an s electron was worth about +3.6 mm/s of shift, and a p electron −0.4."]}, "run_times": {"this_property": ["r²SCAN+rVV10 single point with electric field gradients (7 atoms, 147 k-points): 22 s on 4 vCPUs (Intel Xeon).", "r²SCAN+rVV10 single point (7 atoms, 147 k-points): 19 s on 4 vCPUs (Intel Xeon).", "Together these used 2.7 vCPU-minutes."]}}